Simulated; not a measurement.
{"formula": "Ba2GeBi5", "space_group": "I4mm", "property": "Bader charges", "method": {"name": "r²SCAN+rVV10, with Bader's analysis of the density", "program": "our DFT code", "known_error": "In our tests on over 100 crystals, our DFT code's and VASP's mean charges of an element differed by 0.01 e in the median, and by about 0.3 e at most, in perchlorates, where our DFT code's match a calculation with all the electrons."}, "notes": ["Sites are numbered by element in the order of the structure's list, and are given only where an element's atoms differ by 0.05 e or more.", "A Bader charge is not an oxidation state: in a salt it's usually smaller, and in an alloy it also counts how the atoms share the space.", "Our own script averages the atoms' charges, and gives any maximum of the density on a bond between two like atoms of a non-metal or metalloid to those atoms.", "Electrons between the atoms, as in an electride, count as an atom's unless the density has a maximum there.", "The values leave out spin–orbit coupling."], "caution": "The crystal's structure or ground state is in some doubt; see the notes after the results.", "values": {"mean_charges_e": {"Ba": 1.27, "Ge": -0.28, "Bi": -0.45}, "charges_of_unlike_sites_e": {"Bi1": -0.28, "Bi2": -0.49}, "mean_basin_volumes_Å3": {"Ba": 29.1, "Ge": 30.4, "Bi": 38.5}}, "structure": {"cell": {"a": 7.312, "c": 10.508}, "sites": [["Ba", "4b", 0, 0.5, 0], ["Ge", "2a", 0, 0, 0.1295], ["Bi", "2a", 0, 0, 0.4027], ["Bi", "8c", 0.2225, 0.2225, 0.7487]], "relaxed_in": "r²SCAN+rVV10", "starting_structure": "a calculated one from the Alexandria database"}, "ground_state": {"method": "r²SCAN+rVV10", "program": "our DFT code", "energy_above_hull_meV_per_atom": 136, "magnetic_order": "none"}, "notes_on_the_results": {"notes": ["The remaining notes are on the crystal's structure and ground state.", "Spin–orbit coupling takes the ground state's density of states at the Fermi level from 0.65 to 0.46 per eV per atom. So large a change may come from a sharp peak, and is then unreliable."]}, "run_times": {"this_property": ["Our DFT code, r²SCAN+rVV10 single point with Bader charges (8 atoms, 7×7×7 k-mesh): 53 s on 4 vCPUs (Intel Xeon)."]}}